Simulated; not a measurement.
{"formula": "Ag6W3O8(TeO3)4", "space_group": "C2/c", "property": "point defect", "of": {"defect": "O vacancy", "site": ["O", "8f", 0.2091, 0.0567, 0.336]}, "method": {"name": "r²SCAN supercell at one k-point, searched from several starting structures in PBEsol, corrected for its size, and set against HSE06's band edges", "program": "VASP 6.6.1, with our DFT code for the band edges and the permittivity, and pydefect 0.10.1 for the correction", "known_error": "Seven anion vacancies' levels were 0.6 eV from measured ones on average; formation energies were 0.5 eV off for Schottky and Frenkel pairs, nearly all in halides, and a like calculation of neutral oxygen vacancies was 0.8 eV off."}, "notes": ["Only the nearest neighbours are listed, so longer bonds may be left out. In such a compound of W, HSE06's gap may be too wide as well as too narrow, and the levels' depths err with it. The edges' error also passes into the formation energies of charged states, and of those with a shallow or localised carrier.", "The remaining notes are on the crystal's structure and ground state.", "r²SCAN puts Cu's and Ag's filled d levels too high, so such a compound's gap is typically 0.8 to 1.5 eV too narrow, and can close.", "With spin–orbit coupling a gap in r²SCAN is usually too narrow, so it needn't be nearer the real one than the gap without."], "caution": "Some of these results are doubtful; see the notes after them.", "values": {"host_band_gap_eV": 3.89, "stable_charges": [2, 0], "further_charges_may_be_stable": true, "transition_levels": [{"charges": "+2/0", "above_valence_band_eV": 1.59, "below_conduction_band_eV": 2.29}], "formation_energy_with_fermi_level_at_valence_band_top_eV": {"+2": -0.91, "0": 2.27}, "formation_energy_with_fermi_level_in_mid_gap_eV": 2.27, "growth_for_these_energies": {"chemical_potentials_from_elements_at_0_K_eV": {"O": -0.81}, "in_equilibrium_with": ["the phases into which the crystal would decompose, in its place", "solid WO₃ from the Materials Project", "solid Ag₁₃O₆Te (structure by analogy)", "solid AgTeO₃ from the Materials Project", "solid Ag₂WTe₄O₁₂ (structure by analogy)"]}}, "structure": {"cell": {"a": 29.822, "b": 6.733, "c": 9.532, "beta": 91.77}, "sites": [["Ag", "8f", 0.0289, 0.1014, 0.4054], ["Ag", "8f", 0.1062, 0.15, 0.7025], ["Ag", "8f", 0.1846, 0.1819, 0.9814], ["W", "4e", 0, 0.5645, 0.25], ["W", "8f", 0.1648, 0.3074, 0.344], ["Te", "8f", 0.08, 0.3584, 0.037], ["Te", "8f", 0.2293, 0.3687, 0.6455], ["O", "8f", 0.0296, 0.3053, 0.1482], ["O", "8f", 0.0329, 0.2726, 0.6518], ["O", "8f", 0.0463, 0.4968, 0.8893], ["O", "8f", 0.0828, 0.1156, 0.9465], ["O", "8f", 0.1248, 0.1861, 0.2304], ["O", "8f", 0.1473, 0.4392, 0.8369], ["O", "8f", 0.1499, 0.2374, 0.5163], ["O", "8f", 0.2075, 0.367, 0.1743], ["O", "8f", 0.2091, 0.0567, 0.336], ["O", "8f", 0.2278, 0.4119, 0.4474]], "relaxed_in": "r²SCAN", "starting_structure": "a measured one from the Crystallography Open Database"}, "ground_state": {"method": "r²SCAN", "program": "our DFT code", "energy_above_hull_meV_per_atom": 10, "magnetic_order": "none"}, "notes_on_the_results": {"notes": ["Charges from +2 to −4 were calculated, in a supercell of 132 atoms whose images lie 11.7 Å apart. There, at one mean-value k-point, away from Γ, VASP relaxed 21 defect structures with PBEsol, and then, with r²SCAN, the best at each charge that the defect held. A relaxation stops, often at its first step in the second functional, once it is predicted to gain under 4 meV more in the first or 8 meV in the second, and that gain is counted. One that runs out of steps may have up to 50 meV left. The size correction (after Kumagai and Oba) uses a static permittivity of 17 to 28 by axis. Of three sites it is on the one that is lowest at a charge of +2, by 0.60 and 0.62 eV in PBEsol. Its other charges were started only there, and on another site its levels may differ. Of the ten sites that O has, only three were calculated.", "Aligned by the mean electrostatic potential, HSE06's valence-band top lies 0.78 eV below r²SCAN's, and its conduction-band bottom 0.37 eV above r²SCAN's, whose gap is 2.73 eV with the supercell's settings. These values leave out spin–orbit coupling, which narrows the ground state's gap by 0.11 eV. Unless it is said below, a deep level stays put while those edges move, so its depth changes by that edge's shift.", "The level (+2/0) takes more than one electron at once (negative U), and there the charge +1 lies 0.94 eV higher with its electron self-trapped (and its self-interaction taken out).", "At a charge of +2, one Ag atom nearby moves 1.7 Å, and then has 4 O at 2.21 to 2.66 Å. At a charge of 0, one Ag atom nearby moves 1.3 Å, and then has 2 O at 2.11 Å, while one other Ag atom moves 0.9 Å towards the site. At a charge of −4, one Ag atom nearby moves 2.8 Å towards the site, and then has 6 O at 2.44 to 2.93 Å and 1 Te at 2.82 Å.", "At a charge of −2 it or the atoms near it can rearrange, but the best such structure that was found misses being stable by 0.07 eV where it comes nearest: one Ag atom nearby moves 1.8 Å towards the site, and then has 3 O at 2.27 to 2.71 Å.", "By these energies the crystal can't form from O₂ at 1000 K and 1 bar (−1.10 eV for O), so, of the growths that its competing phases allow, the one that needs the least of that gas is taken, whether or not it is the best. These energies put the crystal 10 meV per atom above its competing phases of other formulas, which is within the functional's error, so it is taken as level with them, which narrows the chemical potentials' range or fixes them.", "The following capture's numbers are only for information, and aren't settled, since the energy of one of its two charges isn't. At a charge of −4 the defect can capture a hole from the valence-band top, which frees 2.35 eV. The atoms then move, by 7.5 amu^½ Å in mass-weighted distance, and give 0.54 eV to phonons, so the emission peaks at 1.81 eV. Of that relaxation, 0.25 eV is the correction for the cell's size, mostly for the ions' polarisation beyond it. The motion and its forces are only those within the cell. By the forces that set off that motion, the phonons' mean energy is 47 meV, and so the Huang–Rhys factor is 12. That makes the band 0.37 eV wide at half its height in the cold, and 0.44 eV at 300 K. The two states' parabolas cross 1.5 eV up, which is the classical barrier to capture without light. Any error in HSE06's gap passes into these energies. This capture is at the level (−3/−4), 2.35 eV above the valence-band top and 1.54 eV below the conduction-band bottom. That isn't among the levels above, since the state at a charge of −3 misses being stable by 0.15 eV where it comes nearest. In that state, with one unpaired electron and 54% of the atoms' spin on one Te and one Ag, one Ag atom nearby moves 3.1 Å towards the site, and then has 5 O at 2.37 to 2.76 Å and 1 Te at 2.85 Å.", "At a charge of −4 the defect has more electrons than its kind usually holds. The extra electrons may be trapped on the host's atoms beside it, and no run shows whether they would be lower if trapped far away.", "A charge more negative than −2 would be unusual for this defect, and isn't counted. Whether a charge more negative than 0 is stable isn't known, since that turns on an energy that this method can't give.", "These numbers aren't settled, and are only for information. With the Fermi level at the valence-band top, the formation energy came out at 5.35 eV at a charge of −1, 7.34 eV at −2, 9.93 eV at −3 and 12.28 eV at −4. Counted from the valence-band top, the runs put the level (0/−4) at 2.50 eV.", "With the Fermi level at the valence-band top, the formation energy is 1.62 eV at a charge of +1. By these runs that charge is never stable.", "With the Fermi level less than 0.46 eV above the valence-band top its energy is below zero, so it would form until it had pushed the Fermi level back.", "The remaining notes are on the crystal's structure and ground state.", "The ground state's band edges weren't searched for again with spin–orbit coupling, so its gap with that may be too wide."]}, "run_times": {"this_property": ["Our DFT code, r²SCAN single point (66 atoms, 15 k-points): 19 s on 16 vCPUs (AMD EPYC).", "Our DFT code, HSE06 single point with band energies (66 atoms, 6 k-points, bands at 5 k-points): 8.6 min on 32 vCPUs (AMD EPYC).", "Our DFT code, r²SCAN single point with band energies (66 atoms, 25 k-points, bands at 4 k-points): 22 s on 16 vCPUs (AMD EPYC).", "Our DFT code, r²SCAN DFPT Γ-point phonons, permittivity and Born charges with their ground state (66 atoms, 25 k-points, further k-points of its own for the field's response): 34 min on 16 vCPUs (AMD EPYC).", "pydefect, finite-size charge corrections, 34 runs: 2 to 9 s each on 4 vCPUs, summing to 1.7 min.", "Its runs, timed or not, include those on the perfect crystal, and any on an element, but not those behind its hull of competing phases."]}}